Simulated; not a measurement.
{"formula": "V5S4", "space_group": "I4/m", "property": "vacancy", "of": {"defect": "V vacancy", "site": ["V", "8h", 0.3017, 0.3799, 0], "charge": 0}, "method": {"name": "r²SCAN supercell, relaxed in a fixed cell", "program": "dft", "known_error": "In 25 pure metals the vacancy's energy was 0.3 eV from the measured one on average and up to 1.1 eV off; no alloy or metallic compound was checked, and of magnetic compounds only two oxides, whose O vacancies were 0.3 and 0.9 eV too high."}, "notes": ["It is in an antiferromagnetic supercell of 54 atoms that repeats every 9.6 Å.", "An element's sites are numbered in the order in which the structure lists them.", "The remaining notes are on the crystal's structure and ground state.", "r²SCAN can give a metal moments that are too large, or that the real one lacks, and can choose the wrong order."], "caution": "Some of these results are doubtful; see the notes after them.", "structure": {"cell": {"a": 9.061, "c": 3.248}, "sites": [["V", "2a", 0, 0, 0], ["V", "8h", 0.3017, 0.3799, 0], ["S", "8h", 0.0641, 0.2697, 0]], "relaxed_in": "r²SCAN", "starting_structure": "a measured one from the Crystallography Open Database"}, "values": {"formation_energy_with_its_atom_put_in_its_element_eV": 0.97, "the_same_with_no_atom_moved_eV": 1.12, "element_as": "bcc V (space group Im-3m)", "change_of_net_moment_muB": 2.7}, "ground_state": {"method": "r²SCAN", "program": "dft", "energy_above_hull_meV_per_atom": 96, "magnetic_order": "antiferromagnetic"}, "notes_on_the_results": {"notes": ["Of the sites that DFT relaxed, the cheapest is V2.", "Relaxing moves the nearest atoms: 5 S by under 0.01 Å on average; 2 V by 0.01 Å inwards on average.", "A learned potential (PET-OMat) gave DFT its first guesses, and found no other low minimum by pushing the atoms around this vacancy. Also relaxed: V1, 0.28 eV higher (its largest move is S's 0.04 Å).", "The crystal lies above a mixture that has elemental V, so V's chemical potential in it may be above the element's, which would raise the energy by as much."]}, "run_times": {"this_property": ["The learned potential PET-OMat, relaxations of a supercell with a vacancy (53 atoms, 2 defect positions): 29 s on 16 vCPUs (AMD EPYC).", "r²SCAN relaxation in a fixed cell, 3 runs (3×3×3 k-mesh, spin-polarised): from 87 s to 2.2 min (both of those: 53 atoms, 5 steps) on 16 vCPUs (AMD EPYC), summing to 5.3 min.", "r²SCAN single point, 3 runs (spin-polarised): from 41 s to 92 s (both of those: 53 atoms, 3×3×3 k-mesh) on 16 vCPUs (AMD EPYC), summing to 3.0 min.", "r²SCAN single point (18 atoms, 81 k-points, spin-polarised): 26 s on 4 vCPUs (AMD EPYC).", "r²SCAN single point (53 atoms, 210 k-points, spin-polarised): 4.5 min on 32 vCPUs (AMD EPYC).", "Together these used 4.8 vCPU-hours.", "Its runs, timed or not, include those on the perfect crystal, but not any shared ones behind its element's energy."]}}